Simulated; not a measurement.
{"formula": "OsP4", "space_group": "P-1", "property": "phonon spectrum", "method": {"name": "harmonic phonons by finite displacements in r²SCAN", "program": "The DFT code for the forces and phonopy 4.13 for the interpolation, with our own scripts for the force constants and sums", "known_error": "In our tests of r²SCAN on insulators without moments, the highest optical frequency at Γ, without any longitudinal shift, was typically 1.3% from the measured one (91 crystals) and the entropy at 298 K 1.2% (62), with nine in ten within about 6 and 4%, but one soft polar mode was 30% too low."}, "notes": ["The force constants are from frozen waves at 8 distinct wavevectors, on a superlattice that is at least 9 Å across.", "The LO–TO splitting is from Born charges and ε∞ found by perturbation theory with r²SCAN.", "On a superlattice under 10 Å across the displacements may be off by 5% or more, since it has few of the long waves on which they rest.", "The sums over the modes are given whether or not the crystal survives to each temperature, and leave out anharmonicity and thermal expansion.", "An instability between the calculated wavevectors could be missed, as could a weak one to a uniform strain.", "The Debye temperature is that of a Debye spectrum with the same mean frequency, and can lie far from the usual one, which rests on the sound waves.", "The dispersion's lines are in the reciprocal axes of the conventional cell, and run from Γ up to the wave that doubles the primitive cell. A point with * is interpolated, which is least sure for the lowest branches, and can make a real mode imaginary. At ζ = 0 the longitudinal modes have their shift for that direction. On a superlattice under 10 Å across, a low mode with * can be off by half or more, as one was in our test of HfVGe.", "Wavevectors q are in the reciprocal axes of the conventional cell.", "The values leave out spin–orbit coupling.", "The remaining notes are on the crystal's structure and ground state.", "The gap in r²SCAN is typically 20 to 30% too narrow, by our tests."], "structure": {"cell": {"a": 4.735, "b": 7.177, "c": 7.567, "alpha": 111.22, "beta": 90.36, "gamma": 100.45}, "sites": [["Os", "1a", 0, 0, 0], ["Os", "2i", 0.0594, 0.6281, 0.3284], ["P", "2i", 0.1788, 0.1615, 0.7849], ["P", "2i", 0.2057, 0.7037, 0.8767], ["P", "2i", 0.2724, 0.4271, 0.4509], ["P", "2i", 0.3412, 0.9138, 0.5611], ["P", "2i", 0.3915, 0.1701, 0.2311], ["P", "2i", 0.4008, 0.6334, 0.1007]], "relaxed_in": "r²SCAN", "starting_structure": "a calculated one from the Materials Project"}, "values": {"has_imaginary_modes": false, "highest_frequency_cm-1": 550, "optical_frequencies_at_gamma_cm-1": [147, 149, 156, 157, 165, 181, 212, 227, 235, 243, 247, 253, 262, 264, 269, 286, 297, 305, 313, 329, 337, 346, 357, 364, 378, 380, 394, 403, 420, 428, 438, 462, 463, 470, 476, 488, 492, 499, 509, 527, 529, 543], "frequencies_at_zone_boundary_cm-1": {"q = (0, 0, 1/2)": [96, 98, 106, 109, 132, 133, 156, 158, 186, 208, 221, 235, 241, 249, 259, 260, 266, 284, 300, 303, 307, 321, 325, 327, 358, 359, 362, 378, 379, 388, 389, 403, 438, 443, 450, 468, 472, 474, 485, 491, 501, 519, 520, 532, 547], "q = (0, 1/2, 0)": [96, 99, 108, 121, 136, 136, 152, 153, 185, 208, 217, 224, 242, 245, 257, 274, 278, 281, 290, 310, 311, 315, 320, 332, 348, 357, 358, 384, 386, 390, 390, 411, 420, 445, 456, 457, 472, 479, 485, 497, 499, 518, 524, 533, 550], "q = (0, 1/2, 1/2)": [97, 104, 115, 121, 128, 138, 147, 164, 168, 199, 220, 238, 242, 247, 250, 267, 279, 284, 296, 297, 301, 324, 333, 342, 350, 356, 360, 376, 383, 393, 400, 407, 424, 439, 445, 463, 474, 475, 492, 497, 510, 512, 521, 532, 544], "q = (1/2, 0, 0)": [117, 127, 138, 143, 150, 155, 165, 168, 169, 183, 205, 229, 241, 246, 246, 253, 262, 282, 294, 300, 311, 314, 321, 338, 348, 360, 363, 368, 390, 390, 411, 424, 441, 445, 449, 470, 472, 479, 487, 492, 503, 512, 521, 534, 542], "q = (1/2, 1/2, 0)": [119, 119, 133, 133, 146, 149, 157, 158, 178, 208, 221, 222, 224, 236, 251, 259, 262, 274, 288, 300, 313, 319, 324, 324, 354, 367, 376, 384, 390, 396, 412, 416, 441, 449, 455, 464, 467, 477, 484, 496, 505, 512, 524, 534, 536], "q = (1/2, 0, 1/2)": [119, 124, 133, 140, 143, 156, 158, 159, 177, 201, 212, 212, 218, 248, 254, 262, 264, 273, 288, 307, 309, 318, 324, 328, 348, 361, 369, 382, 388, 405, 415, 417, 439, 448, 455, 465, 468, 479, 487, 499, 509, 514, 518, 532, 540], "q = (1/2, 1/2, 1/2)": [120, 123, 130, 137, 150, 153, 153, 162, 168, 203, 212, 222, 227, 234, 247, 264, 269, 278, 293, 294, 309, 315, 326, 327, 353, 362, 374, 387, 387, 396, 415, 423, 428, 449, 457, 463, 468, 475, 485, 498, 508, 512, 517, 539, 542]}, "dispersion_cm-1": {"(ζ, 0, 0)": {"ζ = 0": [0, 0, 0, 147, 149, 156, 157, 165, 181, 212, 227, 235, 243, 247, 257, 264, 265, 286, 296, 302, 305, 313, 330, 337, 346, 357, 364, 378, 380, 394, 403, 420, 428, 438, 463, 463, 471, 476, 488, 492, 499, 509, 527, 529, 543], "ζ = 1/4*": [77, 81, 113, 143, 147, 153, 155, 166, 177, 205, 220, 232, 238, 243, 249, 260, 265, 288, 290, 298, 306, 318, 326, 334, 349, 361, 363, 375, 386, 394, 404, 424, 428, 440, 461, 467, 469, 479, 490, 492, 500, 511, 523, 533, 541], "ζ = 1/2": [117, 127, 138, 143, 150, 155, 165, 168, 169, 183, 205, 229, 241, 246, 246, 253, 262, 282, 294, 300, 311, 314, 321, 338, 348, 360, 363, 368, 390, 390, 411, 424, 441, 445, 449, 470, 472, 479, 487, 492, 503, 512, 521, 534, 542]}, "(0, ζ, 0)": {"ζ = 0": [0, 0, 0, 147, 149, 156, 157, 165, 181, 212, 227, 238, 243, 247, 255, 264, 264, 282, 286, 299, 308, 313, 331, 337, 346, 357, 367, 378, 381, 394, 403, 420, 428, 438, 462, 463, 471, 476, 488, 492, 499, 509, 527, 529, 543], "ζ = 1/4*": [51, 61, 86, 136, 142, 147, 153, 165, 182, 212, 221, 226, 241, 250, 256, 271, 273, 278, 285, 307, 311, 314, 324, 336, 347, 356, 365, 380, 383, 391, 405, 407, 428, 440, 455, 461, 473, 480, 486, 493, 500, 512, 527, 530, 546], "ζ = 1/2": [96, 99, 108, 121, 136, 136, 152, 153, 185, 208, 217, 224, 242, 245, 257, 274, 278, 281, 290, 310, 311, 315, 320, 332, 348, 357, 358, 384, 386, 390, 390, 411, 420, 445, 456, 457, 472, 479, 485, 497, 499, 518, 524, 533, 550]}, "(0, 0, ζ)": {"ζ = 0": [0, 0, 0, 147, 150, 156, 157, 165, 181, 218, 227, 235, 244, 247, 257, 264, 265, 280, 286, 297, 306, 313, 330, 337, 352, 357, 365, 378, 380, 394, 403, 420, 428, 439, 462, 463, 470, 476, 488, 492, 499, 509, 527, 529, 543], "ζ = 1/4*": [51, 59, 77, 133, 140, 150, 160, 161, 183, 215, 219, 236, 244, 252, 256, 261, 263, 283, 293, 298, 309, 317, 327, 332, 354, 358, 365, 378, 382, 391, 395, 404, 438, 443, 456, 462, 472, 475, 487, 492, 501, 512, 525, 530, 545], "ζ = 1/2": [96, 98, 106, 109, 132, 133, 156, 158, 186, 208, 221, 235, 241, 249, 259, 260, 266, 284, 300, 303, 307, 321, 325, 327, 358, 359, 362, 378, 379, 388, 389, 403, 438, 443, 450, 468, 472, 474, 485, 491, 501, 519, 520, 532, 547]}}, "density_of_states": {"bin_width_cm-1": 40, "percent_of_modes": [0, 1, 4, 11, 5, 8, 10, 10, 8, 10, 7, 10, 10, 6]}, "mean_frequency_cm-1": 326, "mean_frequency_by_element_cm-1": {"Os": 164, "P": 367}, "debye_temperature_of_the_mean_frequency_K": 626, "widest_gap_cm-1": 0, "zero_point_energy_meV_per_atom": 60.7, "vibrational_free_energy_meV_per_atom": {"50 K": 61, "100 K": 60, "200 K": 52, "298 K": 36, "600 K": -49, "1000 K": -219}, "vibrational_entropy_J_per_K_mol_atoms": {"50 K": 0.7, "100 K": 3.6, "200 K": 11.7, "298 K": 18.9, "600 K": 34.3, "1000 K": 46.6}, "isochoric_heat_capacity_J_per_K_mol_atoms": {"50 K": 2.0, "100 K": 7.3, "200 K": 16.0, "298 K": 20.0, "600 K": 23.5, "1000 K": 24.4}, "isochoric_specific_heat_at_298_K_J_per_g_K": 0.319, "mean_on_site_force_constant_N_per_m": {"Os": 350, "P": 269}, "rms_displacement_along_one_axis_at_298_K_Å": {"Os": 0.047, "P": 0.058}, "rms_displacement_along_one_axis_at_0_K_Å": {"Os": 0.025, "P": 0.041}, "rms_displacement_by_axis_at_298_K_Å": {"Os": {"a": 0.047, "b": 0.047, "c": 0.048}, "P": {"a": 0.058, "b": 0.058, "c": 0.058}}}, "ground_state": {"method": "r²SCAN", "program": "dft", "energy_above_hull_meV_per_atom": 0, "magnetic_order": "none"}, "notes_on_the_results": {"notes": ["The optical frequencies at Γ are without the shift of the longitudinal modes, which takes none above the highest.", "The zone's boundary is listed only where a wave doubles the cell. The softest mode there has 67% of its kinetic energy on Os and 33% on P. Os moves furthest.", "The spectrum has no gap wider than 6 cm⁻¹."]}, "run_times": {"this_property": ["r²SCAN single point, 217 runs: from 8 s (15 atoms, 96 k-points) to 25 s (30 atoms, 48 k-points) on 16 vCPUs (AMD EPYC), summing to 61 min.", "r²SCAN DFPT permittivity and Born charges with their ground state (15 atoms, 72 k-points, further k-points of its own for the field's response): 68 s on 16 vCPUs (AMD EPYC).", "phonopy, phonon spectrum and thermal properties from given force constants (15 atoms): 5 s on 4 vCPUs (AMD EPYC).", "phonopy, phonon density of states from given force constants (15 atoms): 3 s on 4 vCPUs (AMD EPYC).", "phonopy, phonon dispersion from given force constants (15 atoms): 1 s on 4 vCPUs (AMD EPYC).", "Together these used 17 vCPU-hours."]}}